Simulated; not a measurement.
{"step": "RhCl(CO)2* → Rh(CO)2* + Cl*", "covered_by": "Cl*, 6 in the cell, or 6.0 a nm²", "face": "Rh(111)", "about": "Part of a network of reactions for the thermal atomic layer deposition of Rh on itself. The slab was cut from the crystal at rev-vdW-DF2's lattice (a = 3.811 Å), and is 6.6 Å thick, with its lowest 50% of atoms held. In rev-vdW-DF2's tests of this slab with Cl, CO and an adatom, a finer k-mesh than the energies' moved an energy of adsorption by up to 0.01 eV (0.6%), a wider cell (where the site was the same) by 0.04 eV (2.1%), and more held layers by 0.06 eV (3.0%), where the percentages are of those energies' mean size. The clean slab has no moment in rev-vdW-DF2, but r²SCAN+rVV10 has a magnetic state that is 3 meV an atom lower, which isn't used.", "method": "Plane-wave PAW DFT in our DFT code. rev-vdW-DF2 made the structures and vibrations, from starts that learned potentials proposed, and r²SCAN+rVV10, optB88-vdW and RPBE are single points on those structures. optB88-vdW is close kin to rev-vdW-DF2, so their agreement shows little. RPBE has no dispersion, so it binds large fragments too weakly, to the slab and to each other. A star marks what is adsorbed. Energies are electronic, with no zero-point energy unless they say so. PET-MAD ran with D3 dispersion. The slab is Rh64, with its lowest 32 atoms held, in a cell of 1.01 nm² by 22.5 Å, with a dipole correction. Its k-mesh is 2×2 shifted for structures and 3×3 shifted for energies, which are extrapolated from a Gaussian smearing of 0.2 eV. Each energy had a search for lower electronic states. rev-vdW-DF2's also tested for a magnet, and the other methods have spin only where it found one. In a bond or a structure the slab's atoms are marked (s) and the layer's (l), and z is from the slab's highest atom under the layer alone. Atoms count as bonded within 1.22 times the sum of their covalent radii plus 0.1 Å, and hollows of different stacking aren't told apart. Wavenumbers are with the slab held still, so by the reduced mass the stretch of a bond to one of its atoms is too low, by up to about half where that atom is much the lighter. The layer is held still too, so the stretch of a heavy atom's bond to one of its light atoms can be several times too low. The layer's copies are spectators, and whatever the equation names is added to them. Every structure has that same count, which stay whole on the slab but are arranged anew, and its energy is taken against the layer alone, as its own search arranged it, which needn't be the lowest way. What is added can squeeze the spectators into the rest of a small cell, which can cost more than on a wide face at this coverage. Only a metal atom that is added, bare or in a complex, may bond to spectators, and not if one of its ligands is their like. Any other bond to one counts as another species, and so as another step. Whether such a layer would form, or last at a process's temperature, isn't tested here. Each reactant and product is at its lowest found, in a cell of its own with the whole layer. But RhCl(CO)2* was sought by landing the free molecule, so a lower form may lie behind a barrier. A path may pass through such a form, and the values still count from the given one.", "the_layer_alone_in_rev-vdW-DF2": {"copies_by_their_bonds": {"Cl to 3 Rh": 4, "Cl to 2 Rh": 2}}, "search": "The learned potential PET-MAD began 36 scans and 80 guesses with the bonds half made, tried tops in 64 further arrangements of the spectators, and refined the lowest. DFT tried 1 of its lowest paths, and a lower one may exist. Moves between sites, of the spectators too, are taken to be faster than the step.", "known_errors": ["Against 15 barriers of small molecules on Ru, Rh, Ir and NiAl, derived from measurements (three are those of functionals that match molecular beams, one of them RPBE), the mean absolute error was 0.41 eV (46% of the mean size) in rev-vdW-DF2, 0.50 (55%) in r²SCAN+rVV10, 0.35 (39%) in optB88-vdW and 0.16 (18%) in RPBE. On average rev-vdW-DF2 put the 7 from the gas 0.56 eV (77%) too low, the 5 splittings on the surface 0.29 eV (31%) too low and the 3 recombinations 0.28 eV (22%) too high. In rev-vdW-DF2, 29 differences between them of over 0.2 eV (0.87 on average) were 58% off, and 86% had the right sign. So rev-vdW-DF2 missed our pass mark (0.2 eV and 25%, with differences under 50% off and 85% right in sign). RPBE met it. Trends between faces are barely tested. No measured case had a halogen, a precursor or a large ligand, or was on Mo or a silicide.", "In all 26 whole reactions that were checked against tabulated enthalpies (of metal halides, carbonyls and RuO₄), all four methods put the way from the gaseous precursor to the film too far uphill, by a mean 1.6 to 1.9 eV a molecule (47% to 57% of the mean size). Their spread doesn't show this error, and how it's shared among the steps is unknown.", "That check is of clean faces. Among spectators only two values were checked, water's binding among O on Ru and CO's barrier to burning among O on Rh (with 0.44 of a layer, against the measured 0.5), and the mean absolute error was 0.18 eV (20% of the mean size) in rev-vdW-DF2, 0.33 (37%) in r²SCAN+rVV10, 0.18 (21%) in optB88-vdW and 0.27 (30%) in RPBE. These are too few for a pass.", "A lower arrangement may exist. A fragment that is no step's reactant has seldom had such a start.", "Of 161 random states and tops on covered faces, a search twice as long from another seed found one lower by over 0.1 eV for 29 (18%), by 1.12 eV at most, and only a higher one for 25. It found one for 1 of the 2 that had none.", "In 14 random cases with no spin in the narrower cells, VASP's r²SCAN+rVV10 gave the saddles' heights over their two ends within 0.008 eV of this program's on average (1.0% of their mean size), and 0.04 eV at worst."], "outcome": "On the lowest proposed path DFT found no saddle, and its products relaxed straight back to the reactants. The path may rise further, so the barrier is a lower bound for it. The top is no stationary point: DFT relaxed it with its reacting coordinates held where PET-MAD's path was highest, and with springs on any other bond within the adsorbate that was about to part.", "top_above_the_reactants_eV": {"covered": {"r²SCAN+rVV10": 2.39, "optB88-vdW": 2.15, "RPBE": 2.06}, "clean": {"rev-vdW-DF2": 0.23, "r²SCAN+rVV10": 0.25, "optB88-vdW": 0.24, "RPBE": 0.19}}, "top_above_the_free_molecule_eV": {"covered": {"r²SCAN+rVV10": -0.22, "optB88-vdW": -0.25, "RPBE": 1.57, "signs": "differ, but only by RPBE's"}, "clean": {"rev-vdW-DF2": -3.34, "r²SCAN+rVV10": -3.88, "optB88-vdW": -3.3, "RPBE": -1.73}}, "rates": {"about": "By transition-state theory, at kT/h over the highest in free energy of the top and the two sides, with no tunnelling, diffusion or count of equivalent paths. Where two fragments meet, a constant is per site, and is to be multiplied by both coverages. The adsorbate's atoms vibrate harmonically on a rigid slab, with imaginary modes and those under 50 cm⁻¹ raised to that, which understates the entropy of what is loosely bound. They leave out the layer's own vibrations and the entropy of its arrangements. The products apart have no energy here, so no rise to them is counted.", "°C": [200, 300, 400], "forward": {"rev-vdW-DF2_zero_point_change_to_the_top_eV": -0.02, "rev-vdW-DF2_prefactor_over_the_top_at_300_°C_per_s": "4.4e+12", "log10_rate_constant_per_s": {"rev-vdW-DF2": [-10.1, -6.1, -3.3], "r²SCAN+rVV10": [-12.6, -8.2, -5.1], "optB88-vdW": [-10.0, -6.1, -3.3], "RPBE": [-9.1, -5.3, -2.6], "range": [3.5, 2.9, 2.5], "range_without_RPBE": [2.6, 2.1, 1.8]}}, "from_the_gas": {"about": "Of an ideal gas that is trapped at every collision, and then either leaves or takes this step, on 15 sites a nm². It assumes a free way to where the path begins, which may be a ready hole in the layer, so the real chance may be orders of magnitude lower.", "collisions_per_site_and_s_at_10_Pa": [5800.0, 5300.0, 4900.0], "log10_chance_per_collision_if_the_way_in_is_free": {"rev-vdW-DF2": [-4.3, -4.5, -4.6], "r²SCAN+rVV10": [-3.7, -4.0, -4.1], "optB88-vdW": [-3.3, -3.7, -3.9], "RPBE": [-22.8, -19.7, -17.5], "range": [19.5, 16.0, 13.6], "range_without_RPBE": [1.0, 0.8, 0.7]}}}, "in_rev-vdW-DF2": {"apart": {"RhCl(CO)2*": "Rh to 3 Rh; C to 1 Rh (×2)", "Cl*": "Cl to 2 Rh"}, "along_the_path": {"before": {"eV_against_the_top_on_the_structures_mesh": -2.15, "parting_Rh1–Cl6_Å": 2.24, "bonded": "Rh to 3 Rh; C to 1 Rh (×2)"}, "top": {"eV_against_the_top_on_the_structures_mesh": 0.0, "parting_Rh1–Cl6_Å": 4.13, "bonded": "Rh to 3 Rh; C to 1 Rh (×2)"}}, "at_the_top": {"bonds_to_the_slab_Å": {"Rh1–Rh(s)": [2.52, 2.71, 2.71], "C2–Rh(s)": [1.97], "C4–Rh(s)": [1.97]}, "own_bonds_Å": {"Rh1–C2": 1.99, "C2–O3": 1.18, "Rh1–C4": 1.99, "C4–O5": 1.18}, "bader_charge_e": -0.45, "bader_charges_e": {"Rh1": 0.35, "C2": 0.86, "O3": -1.05, "C4": 0.86, "O5": -1.05, "Cl6": -0.41}, "work_function_eV": {"the_layer_alone": 5.45, "with_it": 6.63}, "wavenumbers_cm-1": "61i 38 76 82 84 101 122 160 213 214 364 373 397 418 435 496 1822 1834", "to_the_nearest_spectators_Å": ["Cl6–Cl(l) 2.88", "Cl6–Cl(l) 2.89", "C4–Cl(l) 3.36"], "structure_Å": "Rh1 0.00 0.00 2.13; C2 -0.35 -1.95 2.08; O3 -0.45 -2.66 3.01; C4 -1.83 0.77 2.08; O5 -2.47 1.11 3.01; Cl6 3.19 1.95 3.89; Rh(s) 1.05 0.62 -0.07; Rh(s) -0.32 -1.79 0.12; Rh(s) -1.70 0.63 0.12; Cl(l) 3.16 4.06 1.92; Cl(l) 5.08 1.18 1.85; Cl(l) -3.79 -1.96 2.13"}}, "doubts": ["The barrier to getting through the layer from the gas has no estimate here, and may be what limits this step.", "Some of these results are doubtful; see the notes after them."], "notes_on_the_results": {"doubts": ["In rev-vdW-DF2 2 of 6 starts of RhCl(CO)2* didn't stay as they were. The lowest of those bonded to a spectator, or changed or pushed off one, 0.32 eV below the given state, which may be short-lived."]}, "run_times": ["a search for a fragment's layers with the learned potential PET-MAD (80 atoms): 1,320 s on 16 vCPUs (AMD EPYC).", "anneals by molecular dynamics, and relaxations with a learned potential, and not DFT (70 atoms): 82 s on one shared H100.", "relaxations with a learned potential, and not DFT (70 atoms): 1 s on one shared H100.", "rev-vdW-DF2 relaxation of a slab in our DFT code, 4 runs (70 atoms): 43 to 54 s each on 16 vCPUs (AMD EPYC).", "rev-vdW-DF2 single point on a slab in our DFT code, with a search for lower electronic states, 3 runs (70 to 76 atoms): 22 to 249 s each on 16 vCPUs (AMD EPYC).", "a search for a fragment's poses with the learned potential PET-MAD (70 atoms): 605 s on 16 vCPUs (AMD EPYC).", "a search for a step's saddles with the learned potential PET-MAD, 2 runs (70 to 76 atoms): 454 to 1,681 s each on 16 vCPUs (AMD EPYC).", "a search for a fragment's poses among spectators with the learned potential PET-MAD (76 atoms): 433 s on 16 vCPUs (AMD EPYC).", "rev-vdW-DF2 search for a saddle and its ends in our DFT code, with the learned potential PET-MAD choosing the steps (76 atoms): 595 s on 16 vCPUs (AMD EPYC).", "r²SCAN+rVV10 single point on a slab in our DFT code, with a search for lower electronic states, 2 runs (70 to 76 atoms): 106 to 211 s each on 16 vCPUs (AMD EPYC).", "optB88-vdW single point on a slab in our DFT code, with a search for lower electronic states, 2 runs (70 to 76 atoms): 40 to 49 s each on 16 vCPUs (AMD EPYC).", "RPBE single point on a slab in our DFT code, with a search for lower electronic states, 2 runs (70 to 76 atoms): 27 to 35 s each on 16 vCPUs (AMD EPYC).", "rev-vdW-DF2 force constants of an adsorbate by finite differences in our DFT code (76 atoms): 437 s on 16 vCPUs (AMD EPYC)."]}